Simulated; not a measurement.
{"fragment": "CH3", "formula": "CH3", "covered_by": "CH*, 6 in the cell, or 6.4 a nm²", "face": "NiAl(110)", "about": "Part of a network of reactions for the thermal atomic layer deposition of NiAl on itself. The slab was cut from the crystal at rev-vdW-DF2's lattice (a = 2.881 Å), and is 6.2 Å thick, with its lowest 50% of atoms held and Al and Ni outermost. In rev-vdW-DF2 it had the lowest surface energy of 8 endings of 5 low-index faces that aren't polar, each in its smallest cell, at chemical potentials midway between those of the film's equilibria with its two neighbouring solids. In rev-vdW-DF2's tests of this slab with Cl, CO and an adatom, a finer k-mesh than the energies' moved an energy of adsorption by up to 0.02 eV (1.2%), a wider cell (where the site was the same) by 0.01 eV (1.1%), and more held layers by 0.04 eV (2.9%), where the percentages are of those energies' mean size.", "method": "Plane-wave PAW DFT in our DFT code. rev-vdW-DF2 made the structures and vibrations, from starts that learned potentials proposed, and r²SCAN+rVV10, optB88-vdW and RPBE are single points on those structures. optB88-vdW is close kin to rev-vdW-DF2, so their agreement shows little. RPBE has no dispersion, so it binds large fragments too weakly, to the slab and to each other. A star marks what is adsorbed. Energies are electronic, with no zero-point energy unless they say so. PET-MAD ran with D3 dispersion. The slab is Al32Ni32, with its lowest 32 atoms held, in a cell of 0.94 nm² by 22.5 Å, with a dipole correction. Its k-mesh is 2×2 shifted for structures and 3×3 for energies, which are extrapolated from a Gaussian smearing of 0.2 eV. Each energy had a search for lower electronic states. rev-vdW-DF2's also tested for a magnet, and the other methods have spin only where it found one. In a bond or a structure the slab's atoms are marked (s) and the layer's (l), and z is from the slab's highest atom under the layer alone. Atoms count as bonded within 1.22 times the sum of their covalent radii plus 0.1 Å, and hollows of different stacking aren't told apart. Wavenumbers are with the slab held still, so by the reduced mass the stretch of a bond to one of its atoms is too low, by up to about half where that atom is much the lighter. The layer is held still too, so the stretch of a heavy atom's bond to one of its light atoms can be several times too low. The layer's copies are spectators, and whatever the equation names is added to them. Every structure has that same count, which stay whole on the slab but are arranged anew, and its energy is taken against the layer alone, as its own search arranged it, which needn't be the lowest way. What is added can squeeze the spectators into the rest of a small cell, which can cost more than on a wide face at this coverage. Only a metal atom that is added, bare or in a complex, may bond to spectators, and not if one of its ligands is their like. Any other bond to one counts as another species, and so as another step. Whether such a layer would form, or last at a process's temperature, isn't tested here.", "the_layer_alone_in_rev-vdW-DF2": {"copies_by_their_bonds": {"C to 2 Al and 2 Ni": 4, "C to 1 Al and 2 Ni": 2}}, "known_errors": ["Against 9 binding energies of H, O and small molecules on Ru, Rh and Ir, derived from measurements, the mean absolute error was 0.33 eV (29% of the mean size) in rev-vdW-DF2, 0.49 (43%) in r²SCAN+rVV10, 0.33 (29%) in optB88-vdW and 0.29 (25%) in RPBE. In rev-vdW-DF2, all of them were too strong. RPBE's error is mostly that of NH₃ and two alkanes, which it binds too weakly or not at all. In rev-vdW-DF2, 7 differences between them of over 0.2 eV (0.61 on average) were 25% off, and 100% had the right sign. So rev-vdW-DF2 missed our pass mark (0.2 eV and 25%, with differences under 50% off and 85% right in sign). Trends between faces are barely tested. No measured case had a halogen, a precursor or a large ligand, or was on Mo or a compound.", "That check is of clean faces. Among spectators only two values were checked, water's binding among O on Ru and CO's barrier to burning among O on Rh (with 0.44 of a layer, against the measured 0.5), and the mean absolute error was 0.18 eV (20% of the mean size) in rev-vdW-DF2, 0.33 (37%) in r²SCAN+rVV10, 0.18 (21%) in optB88-vdW and 0.27 (30%) in RPBE. These are too few for a pass.", "A lower arrangement may exist. A fragment that is no step's reactant has seldom had such a start.", "Of 161 random states and tops on covered faces, a search twice as long from another seed found one lower by over 0.1 eV for 29 (18%), by 1.12 eV at most, and only a higher one for 25. It found one for 1 of the 2 that had none.", "In 14 random cases with no spin in the narrower cells, VASP's r²SCAN+rVV10 gave the saddles' heights over their two ends within 0.008 eV of this program's on average (1.0% of their mean size), and 0.04 eV at worst."], "search": "The learned potential PET-MAD relaxed 56 starts, and then 32 changes to the lowest. Some were set aside, as a spectator broke up (3 starts); two spectators came within bonding distance (1 start). Another learned potential relaxed the lowest again. DFT relaxed 5 of the proposed structures.", "reaction": "CH3(g) → CH3*", "its_energy_eV": {"covered": {"rev-vdW-DF2": -1.71, "r²SCAN+rVV10": -1.74, "optB88-vdW": -1.62, "RPBE": -1.13, "range": "0.61 eV, 39% of their mean size (0.12 eV without RPBE)", "signs": "agree"}, "clean": {"rev-vdW-DF2": -1.69, "r²SCAN+rVV10": -1.69, "optB88-vdW": -1.59, "RPBE": -1.12}}, "rise_from_the_clean_face_eV": {"rev-vdW-DF2": -0.03, "r²SCAN+rVV10": -0.05, "optB88-vdW": -0.03, "RPBE": -0.01, "range": "0.04 eV, of values near zero (0.02 eV without RPBE)", "signs": "too near zero to tell"}, "in_rev-vdW-DF2": {"bonded": "C to 1 Al and 2 Ni", "bonded_on_the_clean_face": "C to 1 Al and 2 Ni", "bonds_to_the_slab_Å": {"C1–Ni(s)": [2.24, 2.29], "C1–Al(s)": [2.24]}, "own_bonds_Å": {"C1–H2": 1.1, "C1–H3": 1.11, "C1–H4": 1.11}, "bader_charge_e": -0.5, "bader_charges_e": {"C1": -0.59, "H2": 0.04, "H3": 0.03, "H4": 0.02}, "work_function_eV": {"the_layer_alone": 4.42, "with_it": 4.17}, "wavenumbers_cm-1": "155 206 312 333 532 604 1175 1345 1377 2844 2894 2983", "to_the_nearest_spectators_Å": ["H2–C(l) 2.71", "H4–C(l) 2.73", "H4–C(l) 3.30"], "structure_Å": "C1 0.00 0.00 1.57; H2 0.01 0.98 2.07; H3 -0.96 -0.49 1.84; H4 0.78 -0.61 2.06; Al(s) 1.35 -0.73 -0.07; Ni(s) -1.17 -0.52 -0.27; Ni(s) 0.29 1.52 -0.12; C(l) 1.32 3.00 0.82; C(l) 2.93 -1.75 0.83; C(l) 0.73 -3.74 1.05"}, "run_times": ["a search for a fragment's layers with the learned potential PET-MAD (84 atoms): 922 s on 16 vCPUs (AMD EPYC).", "anneals by molecular dynamics, and relaxations with a learned potential, and not DFT (76 atoms): 112 s on one shared H100.", "relaxations with a learned potential, and not DFT, 2 runs (76 to 80 atoms): 1 to 2 s each on one shared H100.", "rev-vdW-DF2 relaxation of a slab in our DFT code, 10 runs (76 to 80 atoms): 24 to 97 s each on 16 vCPUs (AMD EPYC, Intel Xeon).", "rev-vdW-DF2 single point on a slab in our DFT code, with a search for lower electronic states, 5 runs (76 to 80 atoms): 19 to 485 s each on 16 vCPUs (AMD EPYC, Intel Xeon).", "a search for a fragment's poses with the learned potential PET-MAD (68 atoms): 103 s on 16 vCPUs (AMD EPYC).", "a search for a fragment's poses among spectators with the learned potential PET-MAD (80 atoms): 236 s on 16 vCPUs (AMD EPYC).", "r²SCAN+rVV10 single point on a slab in our DFT code, with a search for lower electronic states, 3 runs (76 to 80 atoms): 75 to 301 s each on 16 vCPUs (AMD EPYC, Intel Xeon).", "optB88-vdW single point on a slab in our DFT code, with a search for lower electronic states, 3 runs (76 to 80 atoms): 33 to 54 s each on 16 vCPUs (AMD EPYC, Intel Xeon).", "RPBE single point on a slab in our DFT code, with a search for lower electronic states, 3 runs (76 to 80 atoms): 21 to 26 s each on 16 vCPUs (AMD EPYC).", "rev-vdW-DF2 force constants of an adsorbate by finite differences in our DFT code (80 atoms): 248 s on 16 vCPUs (AMD EPYC)."]}